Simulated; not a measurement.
{"formula": "Cs3V4O8(TeO3)2Cl", "space_group": "Pnnm", "property": "effective masses", "method": {"name": "r²SCAN+U without spin–orbit coupling or phonons, as the bare bands' conductivity masses, averaged over each edge's carriers at 300 K", "program": "The DFT code and BoltzTraP2 26.3.1"}, "notes": ["A carrier's mass is the harmonic mean over directions.", "The distance to the next band is the least at one k-point, among the states within 0.1 eV of the edge.", "The moments are held in their order, which a real crystal may have lost at 300 K. Another order, even of nearly the same energy, can halve or double a heavy mass.", "Values are capped at 50 mₑ. A heavier mass is only rough, and the interpolation's noise can make it far too light.", "These masses can depend strongly on the U, and with the same U two codes differed by a quarter in one of our tests. Real carriers in such a crystal may hop as small polarons, which are left out.", "The remaining notes are on the crystal's structure and ground state.", "r²SCAN+U can choose the wrong magnetic order, or give one to a crystal that really has none.", "A U can give moments to a compound with one d electron that really has none, as it does the metal SrVO₃, and VO₂, whose ions really pair."], "caution": "Some of these results are doubtful; see the notes after them.", "values": {"electron_mass_mₑ": 9.2, "electron_masses_by_direction_mₑ": {"along c": 3.4, "along a": 34, "along b": "over 50"}, "electron_density_of_states_mass_mₑ": 11, "effective_density_of_conduction_states_at_300_K_per_cm3": 9e+20, "distance_to_the_next_conduction_band_of_its_spin_eV": 0.0, "hole_mass_mₑ": 20, "hole_masses_by_direction_mₑ": {"along c": 6.8, "along a": "over 50", "along b": "over 50"}, "hole_density_of_states_mass_mₑ": 17, "effective_density_of_valence_states_at_300_K_per_cm3": 1.7e+21, "distance_to_the_next_valence_band_of_its_spin_eV": 0.0}, "structure": {"cell": {"a": 6.825, "b": 24.385, "c": 5.47}, "sites": [["Cs", "2a", 0, 0, 0], ["Cs", "4g", 0.1762, 0.2293, 0], ["V", "4g", 0.3506, 0.8615, 0], ["V", "4g", 0.4538, 0.3833, 0], ["Te", "4g", 0.0553, 0.5843, 0], ["Cl", "2d", 0, 0.5, 0.5], ["O", "4g", 0.2818, 0.7985, 0], ["O", "4g", 0.3344, 0.5709, 0], ["O", "4g", 0.5163, 0.3195, 0], ["O", "8h", 0.0628, 0.6348, 0.2567], ["O", "8h", 0.1879, 0.8975, 0.2475]], "relaxed_in": "r²SCAN+U (U = 1 eV on V)", "starting_structure": "a measured one from the Crystallography Open Database"}, "ground_state": {"method": "r²SCAN+U", "program": "dft", "energy_above_hull_meV_per_atom": 0, "magnetic_order": "antiferromagnetic"}, "notes_on_the_results": {"notes": ["Electrons: 3.39 mₑ along c, 34.4 along a and over 970 along b, with a harmonic mean of 9.24. Their density-of-states mass, with all bands and valleys, is 10.9 mₑ. Two bands of one spin meet at the edge, to within 5 meV.", "Holes: 6.84 mₑ along c, 170 along a and over 1400 along b, with a harmonic mean of 19.6. Their density-of-states mass, with all bands and valleys, is 16.6 mₑ. Two bands of one spin meet at the edge, to within 5 meV.", "The magnetic cell is twice as large as the crystal's primitive cell. That folds the bands, so the next band can be the same one, brought from another wavevector."], "on_the_method": {"known_error": "We have no test on magnets or on bands as narrow as its electrons' and holes', whose masses depend strongly on the functional and the U, and whose real carriers often hop as small polarons."}}, "run_times": {"this_property": ["r²SCAN+U single point with band energies, 10 runs (96 atoms, 24 k-points, spin-polarised): from 2.5 min (bands at 2 k-points) to 50 min (bands at 108 k-points) on 16 vCPUs, summing to 3.0 h.", "BoltzTraP2, band interpolation and Boltzmann transport (96 atoms, 56 bands, 111 irreducible k-points): 4 s on 4 vCPUs (Intel Xeon).", "Together these used 47 vCPU-hours."]}}